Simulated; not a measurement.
{"formula": "TlInZrSe3", "space_group": "P2_1/m", "property": "Bader charges", "method": {"name": "r²SCAN+rVV10, with Bader's analysis of the density", "program": "our DFT code", "known_error": "In our tests on over 100 crystals, our DFT code's and VASP's mean charges of an element differed by 0.01 e in the median, and by about 0.3 e at most, in perchlorates, where our DFT code's match a calculation with all the electrons."}, "notes": ["Sites are numbered by element in the order of the structure's list, and are given only where an element's atoms differ by 0.05 e or more.", "A Bader charge is not an oxidation state: in a salt it's usually smaller, and in an alloy it also counts how the atoms share the space.", "Our own script averages the atoms' charges, and gives any maximum of the density on a bond between two like atoms of a non-metal or metalloid to those atoms.", "The values leave out spin–orbit coupling."], "caution": "The crystal's structure or ground state is in some doubt; see the notes after the results.", "values": {"mean_charges_e": {"Tl": 0.53, "In": 0.64, "Zr": 2.02, "Se": -1.06}, "charges_of_unlike_sites_e": {"Se1": -1.0, "Se2": -1.05, "Se3": -1.14}, "mean_basin_volumes_Å3": {"Tl": 32.2, "In": 24.5, "Zr": 13.6, "Se": 31.3}}, "structure": {"cell": {"a": 8.898, "b": 3.877, "c": 9.625, "beta": 98.25}, "sites": [["Tl", "2e", 0.1074, 0.25, 0.2058], ["In", "2e", 0.7596, 0.25, 0.5092], ["Zr", "2e", 0.4035, 0.25, 0.8314], ["Se", "2e", 0.1403, 0.25, 0.6705], ["Se", "2e", 0.4873, 0.25, 0.3194], ["Se", "2e", 0.6866, 0.25, -0.0009]], "relaxed_in": "r²SCAN+rVV10", "starting_structure": "a calculated one, made by putting other elements into a structure from the Materials Project or the Crystallography Open Database and relaxing it with the learned potential PET-OMat"}, "ground_state": {"method": "r²SCAN+rVV10", "program": "our DFT code", "energy_above_hull_meV_per_atom": 17, "magnetic_order": "none"}, "notes_on_the_results": {"notes": ["The remaining notes are on the crystal's structure and ground state.", "The crystal's relaxation moved far from the starting structure.", "The crystal's strongest bonds, judged by their lengths, formed layers before its relaxation, and now form a three-dimensional network.", "In r²SCAN+rVV10, a gap as narrow as this crystal's is often half the real one, or less."]}, "run_times": {"this_property": ["Our DFT code, r²SCAN+rVV10 single point with Bader charges (12 atoms, 120 k-points): 18 s on 16 vCPUs (Intel Xeon)."]}}